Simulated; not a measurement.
{"formula": "Zr3Fe", "space_group": "Immm", "property": "Bader charges", "method": {"name": "r²SCAN, with Bader's analysis of the density", "program": "our DFT code", "known_error": "In our tests on over 100 crystals, our DFT code's and VASP's mean charges of an element differed by 0.01 e in the median, and by about 0.3 e at most, in perchlorates, where our DFT code's match a calculation with all the electrons."}, "notes": ["Sites are numbered by element in the order of the structure's list, and are given only where an element's atoms differ by 0.05 e or more.", "A Bader charge is not an oxidation state: in a salt it's usually smaller, and in an alloy it also counts how the atoms share the space.", "Our own script averages the atoms' charges, and gives any maximum of the density on a bond between two like atoms of a non-metal or metalloid to those atoms.", "Electrons between the atoms, as in an electride, count as an atom's unless the density has a maximum there.", "The remaining notes are on the crystal's structure and ground state.", "r²SCAN puts the magnetic metals Cr, Fe and Co too low in energy beside many of their compounds, so one that has been made can seem unstable, most of all where that element is among its competing phases.", "r²SCAN can give a metal moments that are too large, or that the real one lacks, and can choose the wrong order."], "caution": "The crystal's structure or ground state is in some doubt; see the notes after the results.", "values": {"mean_charges_e": {"Zr": 0.58, "Fe": -1.73}, "charges_of_unlike_sites_e": {"Zr1": 0.87, "Zr2": 0.43}, "mean_basin_volumes_Å3": {"Zr": 19.3, "Fe": 22.1}}, "structure": {"cell": {"a": 3.334, "b": 4.864, "c": 9.847}, "sites": [["Zr", "2a", 0, 0, 0], ["Zr", "4j", 0.5, 0, 0.2905], ["Fe", "2c", 0.5, 0.5, 0]], "relaxed_in": "r²SCAN", "starting_structure": "a guess, made by putting other elements into a known structure and scaling its cell"}, "ground_state": {"method": "r²SCAN", "program": "our DFT code", "energy_above_hull_meV_per_atom": 114, "magnetic_order": "antiferromagnetic"}, "notes_on_the_results": {"notes": ["The remaining notes are on the crystal's structure and ground state.", "Another structure of this formula, a measured one (COD 1527778) in space group Cmcm, lies 34 meV per atom below the crystal."]}, "run_times": {"this_property": ["Our DFT code, r²SCAN single point with Bader charges (8 atoms, 576 k-points, spin-polarised): 86 s on 16 vCPUs (Intel Xeon)."]}}